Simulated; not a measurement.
{"formula": "AgBSe2", "space_group": "I-42d", "property": "surface energy and band edges", "of": {"face": "(1 0 2)", "termination": "Se, with Ag2B2Se2 at 0.29 Å beneath it as cut"}, "method": {"name": "r²SCAN on a slab, with HSE06 for the band edges that are marked so", "program": "dft", "known_error": "In our tests on ten faces, ionisation energies were on average 0.4 eV off in HSE06 and 0.8 in r²SCAN, and up to 1.1 and 1.7 too low (MgO), and seven faces' affinities 0.3 and 0.4 eV off on average, and up to 0.9 and 1.2; the surface energy is untested."}, "notes": ["The band edges are the crystal's own, and leave out the face's states in the gap.", "The cut breaks 4.7 Ag–Se (2.66 Å) and 4.7 B–Se (2.09 Å) bonds per nm², for the two new faces together.", "The slab is bare and stoichiometric. A learned potential (PET-OMat) chose its cut and starting positions, from which r²SCAN relaxed it, with its middle held. A reconstruction may have been missed.", "The remaining notes are on the crystal's structure and ground state.", "r²SCAN puts Cu's and Ag's filled d levels too high, so such a compound's gap is typically 0.6 to 1.1 eV too narrow, and can close."], "structure": {"cell": {"a": 5.79, "c": 9.119}, "sites": [["Ag", "4a", 0, 0, 0], ["B", "4b", 0, 0, 0.5], ["Se", "8d", 0.3302, 0.25, 0.125]], "relaxed_in": "r²SCAN", "starting_structure": "a calculated one from the Alexandria database", "slab": {"atoms": 72, "thickness_A": 16.1, "surface_cell": {"a": 5.79, "b": 14.74, "gamma": 90.0}}}, "values": {"surface_energy_J_per_m2": 0.25, "ionisation_energy_eV": 5.47, "electron_affinity_eV": 3.33, "ionisation_energy_hse06_eV": 5.79, "electron_affinity_hse06_eV": 3.18, "gap_at_face_eV": 1.44, "empty_surface_states_below_conduction_bottom_eV": 0.71, "tensile_surface_stress_averaged_over_directions_N_per_m": 0.6, "outer_atoms_move_out_from_slab_middle_A": {"Se": 0.25}}, "ground_state": {"method": "r²SCAN", "program": "dft", "energy_above_hull_meV_per_atom": 54, "magnetic_order": "none"}, "run_times": {"this_property": ["The learned potential PET-OMat, first guess at the structure, which DFT may not use (8 atoms): 8 s on 4 vCPUs (AMD EPYC).", "The learned potential PET-OMat, screening and relaxations of candidate slabs, 3 runs (at most 128 atoms): from 92 s (1 face) to 7.2 min (13 faces) on 16 vCPUs, summing to 11 min.", "r²SCAN relaxation in a fixed cell, 6 runs (cell with vacuum): from 18 s (24 atoms, 9 k-points, 6 steps) to 91 s (72 atoms, 6 k-points, 11 steps) on 16 vCPUs (AMD EPYC), summing to 3.8 min.", "r²SCAN single point, 7 runs: from 9 s (8 atoms, 96 k-points) to 38 s (24 atoms, 16 k-points, cell with vacuum) on 4 vCPUs (AMD EPYC), summing to 2.4 min.", "r²SCAN single point, 6 runs (cell with vacuum): from 16 s (24 atoms, 16 k-points) to 47 s (72 atoms, 8 k-points) on 16 vCPUs (AMD EPYC), summing to 2.9 min.", "r²SCAN single point with band energies, 3 runs (cell with vacuum): from 50 s (40 atoms, 16 k-points, bands at 20 k-points) to 2.4 min (72 atoms, 8 k-points, bands at 18 k-points) on 16 vCPUs (AMD EPYC), summing to 4.2 min.", "r²SCAN single point with band energies (8 atoms, 75 k-points, bands at 1 k-point): 7 s on 4 vCPUs (AMD EPYC).", "HSE06 single point with band energies (8 atoms, 75 k-points, bands at 5 k-points): 26 s on 16 vCPUs (AMD EPYC).", "HSE06 single point, 3 runs (cell with vacuum): from 26 s (24 atoms, 4 k-points) to 1.8 min (48 atoms, 3 k-points) on 16 vCPUs (AMD EPYC), summing to 3.0 min.", "Together these used 7.0 vCPU-hours.", "These runs were for 3 cuts of its faces together."]}}